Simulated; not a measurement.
{"formula": "SrCaLaBiO6", "space_group": "Pc", "property": "Seebeck coefficient against doping and temperature", "of": {"carriers": "holes"}, "method": {"name": "Boltzmann equation at a constant relaxation time, on HSE06's bands with spin–orbit coupling, as our own script fitted them to its levels and r²SCAN's", "program": "The DFT code and BoltzTraP2 26.3.1", "known_error": "In our only tests with gaps over 1 eV in r²SCAN, on three oxides and TiCoSb, whose gaps reach 2.2 eV, it fell short of all 14 measured coefficients, typically by a third."}, "notes": ["BoltzTraP2 interpolated the bands from 122 k-points that symmetry leaves distinct, and misses further points near the edges by about 2 meV.", "Each mass is that of one parabolic band with as many holes and the same conductivity or Seebeck coefficient.", "The values without an axis are for grains of all orientations side by side. In so low a symmetry the axes are the conductivity's principal ones, which are found anew at each doping and temperature.", "While one sign of carrier conducts, the coefficient depends on how the relaxation time changes with energy, and not on its length. The second set of values has scattering in proportion to the density of states, which in doped crystals missed measurements by more, nearly always falling short, and sometimes had the wrong sign.", "Doping only moves the Fermi level in the static crystal's bands, which is crude at 10²¹ per cm³. Phonon drag and polarons are left out, and whether the crystal can be so doped or so heated isn't calculated.", "The remaining notes are on the crystal's structure and ground state.", "The gap in r²SCAN is typically 20 to 30% too narrow, by our tests."], "caution": "Some of these results are doubtful; see the notes after them.", "structure": {"cell": {"a": 5.848, "b": 6.068, "c": 10.244, "beta": 124.91}, "sites": [["Sr", "2a", 0, 0.2026, 0], ["Ca", "2a", 0.2636, 0.2455, 0.7499], ["La", "2a", 0.5267, 0.3075, 0.497], ["Bi", "2a", 0.7635, 0.2472, 0.2504], ["O", "2a", 0.1213, 0.2057, 0.4868], ["O", "2a", 0.4259, 0.301, 0.013], ["O", "2a", 0.5271, 0.0657, 0.3085], ["O", "2a", 0.632, 0.474, 0.8147], ["O", "2a", 0.8737, 0.0463, 0.6877], ["O", "2a", 0.9993, 0.4439, 0.201]], "relaxed_in": "r²SCAN", "starting_structure": "a calculated one from the Materials Project"}, "values": {"net_doping_per_cm3": [1e+18, 1e+19, 1e+20, 1e+21], "seebeck_coefficient_microvolt_per_K": {"300 K": [718, 521, 328, 159], "600 K": [815, 617, 419, 225], "900 K": [859, 661, 463, 266]}, "seebeck_coefficient_with_scattering_by_density_of_states_microvolt_per_K": {"300 K": [579, 382, 191, 48], "600 K": [720, 522, 325, 142], "900 K": [789, 591, 393, 202]}, "seebeck_coefficient_by_axis_microvolt_per_K": {"best conducting": {"300 K": [719, 521, 329, 162], "600 K": [816, 618, 420, 226], "900 K": [857, 659, 460, 263]}, "second": {"300 K": [709, 512, 320, 153], "600 K": [809, 611, 413, 223], "900 K": [866, 668, 470, 274]}, "third": {"300 K": [729, 531, 338, 163], "600 K": [821, 623, 425, 227], "900 K": [855, 656, 458, 261]}}, "conductivity_over_relaxation_time_1e18_per_ohm_m_s": {"300 K": [0.0065, 0.064, 0.62, 4.9], "600 K": [0.0035, 0.035, 0.35, 3.2], "900 K": [0.0025, 0.025, 0.24, 2.3]}, "conductivity_over_relaxation_time_by_axis_1e18_per_ohm_m_s": {"best conducting": {"300 K": [0.0073, 0.073, 0.7, 5.6], "600 K": [0.004, 0.04, 0.4, 3.6], "900 K": [0.0028, 0.028, 0.28, 2.6]}, "second": {"300 K": [0.0067, 0.067, 0.64, 5.0], "600 K": [0.0034, 0.034, 0.33, 3.0], "900 K": [0.0024, 0.024, 0.24, 2.2]}, "third": {"300 K": [0.0054, 0.054, 0.52, 4.2], "600 K": [0.0031, 0.031, 0.31, 2.8], "900 K": [0.0022, 0.022, 0.22, 2.0]}}, "fermi_level_below_the_valence_band_top_eV": {"300 K": [-0.14, -0.08, -0.02, 0.05], "600 K": [-0.37, -0.25, -0.14, -0.01], "900 K": [-0.62, -0.44, -0.26, -0.08]}, "conductivity_mass_in_electron_masses": {"300 K": [4.4, 4.4, 4.5, 5.8], "600 K": [8.0, 8.0, 8.1, 8.9], "900 K": [11, 11, 12, 12]}, "seebeck_mass_in_electron_masses": {"300 K": [5.7, 5.7, 5.9, 6.6], "600 K": [6.0, 6.0, 6.0, 6.0], "900 K": [5.7, 5.7, 5.7, 5.6]}, "highest_power_factor_over_relaxation_time_1e10_W_per_m_K2_s": {"300 K": 12, "600 K": 16, "900 K": 16}, "doping_at_that_power_factor_per_cm3": {"300 K": 9e+20, "600 K": 1e+21, "900 K": 1e+21}, "seebeck_coefficient_at_that_power_factor_microvolt_per_K": {"300 K": 167, "600 K": 225, "900 K": 266}, "gap_of_these_bands_eV": 3.96}, "ground_state": {"method": "r²SCAN", "program": "dft", "energy_above_hull_meV_per_atom": 0, "magnetic_order": "none"}, "notes_on_the_results": {"notes": ["The bands are r²SCAN's, corrected by a fit to HSE06's own levels at 38 k-points. Near the edges the fit misses a point that is left out of it by about 6 meV, on average.", "The bands have a gap of 3.96 eV, against a gap of 2.95 eV in r²SCAN with spin–orbit coupling. HSE06 places f bands only roughly, so these results would be unreliable if the narrow f bands of La lay near a band edge, which this calculation doesn't tell.", "Within 0.3 eV of their top, the valence bands have maxima at the zone-boundary point k = (0.5, 0, −1) (one valley), at the zone-boundary point k = (0, 0.5, 0.5) (one valley, shared by 2 bands, 0.02 eV lower), at the zone-boundary point k = (0.5, 0, −1) (one valley, 0.06 eV lower), at the zone-boundary point k = (0.5, 0, −1) (one valley, 0.12 eV lower) and further off at other points. Here k is in the reciprocal axes of the conventional cell. Near the valence band's top the fit misses one of HSE06's own levels by 27 meV, so a valley there may be only the fit's, and the holes' masses and coefficients may be well off. Valleys with a barrier of under 15 meV between them count as one.", "The highest power factor is sought among the dopings of 10¹⁷ to 10²¹ per cm³ that give the coefficient the carriers' own sign, and leave the Fermi level within 0.5 eV of the gap. At 600 and 900 K it is still rising at one of those limits."]}, "run_times": {"this_property": ["r²SCAN+SOC single point with band energies, 6 runs (20 atoms, 36 k-points): from 13 s (bands at 9 k-points) to 83 s (bands at 56 k-points) on 16 vCPUs, summing to 4.3 min.", "Gaussian-process model of a hybrid's correction to the bands, 3 runs: 1 to 2 s each on 4 vCPUs (AMD EPYC), summing to 4 s.", "HSE06+SOC single point with band energies, 3 runs (20 atoms, 18 k-points, light settings): from 3.3 min (bands at 9 k-points) to 4.5 min (bands at 12 k-points) on 32 vCPUs (Intel Xeon), summing to 12 min.", "BoltzTraP2, band interpolation and Boltzmann transport (20 atoms, 44 bands, 122 irreducible k-points): 12 s on 4 vCPUs (AMD EPYC).", "BoltzTraP2, band interpolation and search for valleys (20 atoms, 44 bands, 122 irreducible k-points): 4 s on 4 vCPUs (AMD EPYC).", "Together these used 7.4 vCPU-hours."]}}